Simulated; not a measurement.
{"formula": "InNb4Te4Se4", "space_group": "R3m", "property": "refractive index and optical absorption", "method": {"name": "r²SCAN+rVV10 by independent particles, moved to HSE06's gap, without excitons, local fields, phonons or spin–orbit coupling", "program": "dft", "known_error": "We have no test on magnets, and in our tests on 54 other crystals with direct gaps over 1.2 eV, it missed the refractive index measured below the gap by 3% on average."}, "notes": ["In a magnet one shift for all transitions is crude, and those within an ion's own shell, which colour many such crystals, are missing. If p, d or f levels of Te form a band edge, spin–orbit coupling mixes them, which can brighten a weak or forbidden transition, though not one that parity forbids.", "Spin–orbit coupling, which is left out, may change the gap and this spectrum.", "The onsets share the error of HSE06's gap. In our one test on a magnet of a 4d or 5d metal HSE06's gap was about 2 eV wider than the measured one, and in 44 magnetic insulators of 3d metals it missed by 0.7 eV on average.", "Coordinates of k are in the reciprocal axes of the conventional cell.", "The remaining notes are on the crystal's structure and ground state.", "Without a U, the gap in r²SCAN+rVV10 of a compound with moments on an open d shell can be several times too narrow.", "r²SCAN+rVV10 can choose the wrong magnetic order, or give one to a crystal that really has none."], "caution": "Some of these results are doubtful; see the notes after them.", "values": {"refractive_index_at_long_wavelengths": 3.63, "electronic_permittivity": 13.2, "refractive_index_at_589_nm": 3.21, "refractive_index_at_589_nm_by_polarisation": {"across c": 3.32, "along c": 2.97}, "birefringence_at_long_wavelengths": 0.128, "birefringence_at_589_nm": 0.352, "abbe_number": null, "onset_of_direct_absorption_at_1_per_μm_eV": 1.07, "onset_above_band_gap_eV": 0.12, "onset_of_direct_absorption_at_10_per_μm_eV": 1.43, "direct_absorption_at_589_nm_per_μm": 17, "efficiency_of_an_ideal_solar_cell_0.5_μm_thick_by_direct_absorption_percent": 27.4}, "structure": {"cell": {"a": 7.802, "c": 19.55}, "sites": [["In", "3a", 0, 0, 0], ["Nb", "3a", 0, 0, 0.3922], ["Nb", "9b", 0.2074, 0.7926, 0.1954], ["Te", "3a", 0, 0, 0.1372], ["Te", "9b", 0.1847, 0.8153, 0.9468], ["Se", "3a", 0, 0, 0.6261], ["Se", "9b", 0.1685, 0.8315, 0.4497]], "relaxed_in": "r²SCAN+rVV10", "starting_structure": "a calculated one, made by putting other elements into a structure from the Materials Project or the Crystallography Open Database and relaxing it with the learned potential PET-OMat"}, "ground_state": {"method": "r²SCAN+rVV10", "program": "dft", "energy_above_hull_meV_per_atom": 20, "magnetic_order": "ferromagnetic", "kind_of_order_is_decided_in_this_method": false}, "notes_on_the_results": {"notes": ["Every transition is moved up by 0.48 eV, which makes the least direct gap 1.07 eV, as in HSE06. The band gap in HSE06 is 0.96 eV, and without a phonon or the flip of a spin nothing is absorbed between the two.", "The transition across r²SCAN+rVV10's least direct gap, at a point near k = (0, 0.28, 0.83), is weak: its Kane energy 2|p|²/m is 0.09 eV, as a mean over polarisations (0.05 across c and 0.18 along c). The first transition at that point whose mean Kane energy is 1 eV or more lies 1.94 eV higher.", "Up to 8 eV, the mean ε₂, smoothed by 0.1 eV, has peaks of 13 at 1.6 eV, 11 at 3.1 eV, 14 at 3.8 eV and 12 at 5.7 eV.", "Light of 589 nm lies above the direct gap, so the index there is the real part of a complex one, which we haven't tested and which can change fast with the wavelength. The mean index rises by 0.6010 from 656 to 486 nm, for an Abbe number of 3.7, which doesn't count, since the crystal absorbs at or near those wavelengths.", "Sunlight (AM1.5G) offers 50.6 mA/cm² above the band gap of 0.96 eV, of which a film 500 nm thick on a mirror, with no reflection at its front, absorbs 44.6 by direct transitions. With only the radiative loss of a perfect absorber with that gap, a film's efficiency would be 27.4%.", "HSE06 can hold up moments and open a false gap in a compound of a 4d or 5d metal that is really a metal, as many ruthenates and molybdates are.", "The remaining notes are on the crystal's structure and ground state.", "The crystal's relaxation began in space group F-43m with 13 atoms in the primitive cell, and didn't keep that symmetry.", "The magnetic order is undecided, since the orders that were compared may have ended in different structures or states."]}, "run_times": {"this_property": ["HSE06 single point with band energies (13 atoms, 3×3×3 k-mesh, bands at 6 k-points, spin-polarised): 2.7 min on 16 vCPUs (AMD EPYC).", "PBEsol+U single point (13 atoms, 2×2×2 k-mesh, spin-polarised): 10 s on 4 vCPUs (AMD EPYC).", "HSE06 single point (13 atoms, 3×3×3 k-mesh, spin-polarised): 68 s on 16 vCPUs (AMD EPYC).", "r²SCAN+rVV10 single point with independent-particle optics (13 atoms, 128 k-points, 179 bands, k·p interpolation between the k-points, spin-polarised): 60 s on 16 vCPUs (AMD EPYC).", "r²SCAN+rVV10 single point with independent-particle optics (13 atoms, 128 k-points, 1 k-point for the optics, 41 empty bands, spin-polarised): 66 s on 16 vCPUs (AMD EPYC).", "Together these used 96 vCPU-minutes."]}}